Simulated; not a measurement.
{"formula": "Fr3Al2H9", "space_group": "P6_3/mmc", "property": "refractive index and optical absorption", "method": {"name": "r²SCAN by independent particles, moved to HSE06's gap, without excitons, local fields, phonons or spin–orbit coupling", "program": "dft", "known_error": "In our tests on 54 crystals with direct gaps over 1.2 eV, it missed the refractive index measured below the gap by 3% on average, while Abbe numbers were about a quarter too high, and absorption near the edge was often only half the measured."}, "notes": ["Coordinates of k are in the reciprocal axes of the conventional cell.", "The remaining notes are on the crystal's structure and ground state.", "Nearly all the compounds of Fr from which the hull is built are copies of like elements' compounds, so a missing competing phase is likelier than usual.", "The gap in r²SCAN is typically 20 to 30% too narrow, by our tests."], "values": {"refractive_index_at_long_wavelengths": 1.76, "electronic_permittivity": 3.09, "refractive_index_at_589_nm": 1.8, "refractive_index_at_589_nm_by_polarisation": {"across c": 1.79, "along c": 1.82}, "birefringence_at_long_wavelengths": 0.027, "birefringence_at_589_nm": 0.03, "abbe_number": 29, "onset_of_direct_absorption_at_1_per_μm_eV": 4.81, "onset_above_band_gap_eV": 0.76, "onset_of_direct_absorption_at_10_per_μm_eV": 5.32, "direct_absorption_at_589_nm_per_μm": 0, "efficiency_of_an_ideal_solar_cell_0.5_μm_thick_by_direct_absorption_percent": 0.0}, "structure": {"cell": {"a": 6.409, "c": 14.974}, "sites": [["Fr", "2b", 0, 0, 0.25], ["Fr", "4f", "1/3", "2/3", 0.0836], ["Al", "4f", "1/3", "2/3", 0.6635], ["H", "6h", 0.5473, 0.0946, 0.25], ["H", "12k", 0.2011, 0.4022, 0.6082]], "relaxed_in": "r²SCAN", "starting_structure": "a guess, made by putting other elements into another crystal's structure, with its cell estimated from like compounds, by learned potentials and a fit to DFT's volumes"}, "ground_state": {"method": "r²SCAN", "program": "dft", "energy_above_hull_meV_per_atom": 0, "magnetic_order": "none"}, "notes_on_the_results": {"notes": ["Every transition is moved up by 0.50 eV, which makes the least direct gap 4.12 eV, as in HSE06. The band gap in HSE06 is 4.05 eV, and without phonons nothing is absorbed between the two.", "The transition across r²SCAN's least direct gap, at a point near k = (0, 0, 0.44), is weak: its Kane energy 2|p|²/m is 0.11 eV, as a mean over polarisations (0.16 across c and 0.00 along c). Several states lie at each end, and the Kane energy is summed over those at one end. The first transition at that point whose mean Kane energy is 1 eV or more lies 1.15 eV higher.", "Direct absorption that is under 1 per μm, but can still matter in a thick piece, begins at the least direct gap of 4.12 eV.", "Some polarisation reaches 1 per μm at 4.80 eV, and at 4.93 eV all of them do, a spread of 0.13 eV. By axis, it is first reached at 4.80 eV across c and 4.93 eV along c.", "Up to 11 eV, the mean ε₂, smoothed by 0.1 eV, has peaks of 4.2 at 6.6 eV, 5.1 at 7.1 eV and 3.7 at 9.0 eV.", "The onsets share the error of HSE06's gap. In our tests on crystals other than halides to which it gave 4 to 6 eV, HSE06 missed 14 measured band gaps by 0.4 eV on average, nearly always too narrow, and 28 edges of absorption by as much, either way."]}, "run_times": {"this_property": ["HSE06 single point with band energies (28 atoms, 18 k-points, bands at 3 k-points): 22 s on 32 vCPUs (Intel Xeon).", "r²SCAN single point with independent-particle optics, 2 runs (28 atoms, 50 k-points): 51 s (1 k-point for the optics, 56 empty bands) and 19 min (104 empty bands, k·p interpolation between the k-points) on 4 vCPUs (Intel Xeon).", "Together these used 91 vCPU-minutes."]}}